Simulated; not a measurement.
{"formula": "C5H7N3O4", "space_group": "P-1", "property": "refractive index and optical absorption", "method": {"name": "r²SCAN+rVV10 by independent particles, moved to HSE06's gap, without excitons, local fields, phonons or spin–orbit coupling", "program": "dft", "known_error": "In our tests on three crystals of molecules or rare-gas atoms the refractive index was 6 to 9% too high, partly because their relaxed cells are denser than the measured ones."}, "notes": ["Local fields, which are strong in a molecule or a molecular ion, would lower the index most along its bonds, and can halve the birefringence, though they hardly changed a carbonate's.", "The onsets rest on HSE06's gap, which is too narrow in such crystals, and leave out excitons, which lower a real edge and so take back much of that error, or reverse it. In our two tests, that gap lay 0.3 and 0.4 eV above the measured edge of absorption.", "Coordinates of k are in the reciprocal axes of the conventional cell.", "The remaining notes are on the crystal's structure and ground state.", "In a crystal of molecules, the gap in r²SCAN+rVV10 was typically 35 to 45% narrower than by G₀W₀ in our tests."], "values": {"refractive_index_at_long_wavelengths": 1.69, "electronic_permittivity": 2.84, "refractive_index_at_589_nm": 1.72, "refractive_index_at_589_nm_by_polarisation": {"at 42° from b": 1.44, "at 36° from a": 1.83, "at 22° from c": 1.85}, "birefringence_at_long_wavelengths": 0.374, "birefringence_at_589_nm": 0.409, "abbe_number": 27, "onset_of_direct_absorption_at_1_per_μm_eV": 4.51, "onset_above_band_gap_eV": 0.06, "onset_of_direct_absorption_at_10_per_μm_eV": 4.67, "direct_absorption_at_589_nm_per_μm": 0, "efficiency_of_an_ideal_solar_cell_0.5_μm_thick_by_direct_absorption_percent": 0.0}, "structure": {"cell": {"a": 4.988, "b": 8.504, "c": 8.59, "alpha": 102.87, "beta": 89.7, "gamma": 98.2}, "sites": [["C", "2i", 0.0186, 0.2185, 0.0038], ["C", "2i", 0.1292, 0.6504, 0.9076], ["C", "2i", 0.3028, 0.7809, 0.3821], ["C", "2i", 0.3739, 0.2884, 0.4773], ["C", "2i", 0.4152, 0.8062, 0.535], ["H", "2i", 0.1284, 0.8837, 0.0573], ["H", "2i", 0.1528, 0.1778, 0.0811], ["H", "2i", 0.1397, 0.8312, 0.3381], ["H", "2i", 0.1389, 0.2659, 0.9134], ["H", "2i", 0.1765, 0.5104, 0.7066], ["H", "2i", 0.2393, 0.3034, 0.3854], ["H", "2i", 0.4133, 0.6321, 0.1671], ["O", "2i", 0.0641, 0.5998, 0.7536], ["O", "2i", 0.1322, 0.9758, 0.6628], ["O", "2i", 0.2985, 0.5902, 0.9693], ["O", "2i", 0.465, 0.9268, 0.7989], ["N", "2i", 0.3325, 0.909, 0.6741], ["N", "2i", 0.359, 0.3666, 0.6279], ["N", "2i", 0.4447, 0.6776, 0.2892]], "relaxed_in": "r²SCAN+rVV10", "starting_structure": "a measured one from the Crystallography Open Database"}, "ground_state": {"method": "r²SCAN+rVV10", "program": "dft", "energy_above_hull_meV_per_atom": 366, "magnetic_order": "none"}, "notes_on_the_results": {"notes": ["Every transition is moved up by 1.12 eV, which makes the least direct gap 4.47 eV, as in HSE06. The band gap in HSE06 is 4.45 eV, and without phonons nothing is absorbed between the two.", "The transition across r²SCAN+rVV10's least direct gap, at the zone-boundary point k = (0.5, 0, −0.5), is weak: its Kane energy 2|p|²/m is 0.02 eV, as a mean over polarisations. Several states lie at each end, and the Kane energy is summed over those at one end. The first transition at that point whose mean Kane energy is 1 eV or more lies 1.27 eV higher.", "Some polarisation reaches 1 per μm at 4.48 eV, and at 4.73 eV all of them do, a spread of 0.25 eV. The first polarisation lies at 41° from a and the last at 42° from b, 79° apart.", "Up to 11 eV, the mean ε₂, smoothed by 0.1 eV, has 5 peaks, of which the lowest in energy and the most prominent are 3.2 at 5.2 eV, 2.7 at 5.8 eV, 2.4 at 7.2 eV and 1.7 at 8.3 eV.", "The remaining notes are on the crystal's structure and ground state.", "Its volume ends 7% smaller than in the measured structure from which it began. The calculation leaves out thermal and zero-point expansion."]}, "run_times": {"this_property": ["HSE06 single point with band energies (38 atoms, 16 k-points, bands at 5 k-points): 17 s on 16 vCPUs (AMD EPYC).", "r²SCAN+rVV10 single point with independent-particle optics (38 atoms, 54 k-points, 155 bands, k·p interpolation between the k-points): 46 s on 16 vCPUs (Intel Xeon).", "r²SCAN+rVV10 single point with independent-particle optics (38 atoms, 54 k-points, 1 k-point for the optics, 53 empty bands): 18 s on 16 vCPUs (Intel Xeon).", "Together these used 22 vCPU-minutes."]}}